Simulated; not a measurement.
{"formula": "Rb5Au3O2", "space_group": "Pbam", "property": "orbital make-up of the electronic states", "method": {"name": "r²SCAN+rVV10, with Löwdin's projections of the states", "program": "our DFT code", "known_error": "In our tests on 61 crystals, our DFT code and VASP agreed within 0.05 eV on a centre and 1 point on a share nine times in ten, but another choice of orbitals often changes a share by 10 to 60% of itself, and typically moves a centre by 0.1 eV, or by 0.3 for an early metal's d and 0.7 for a metal's p."}, "notes": ["Our DFT code projects the states on free atoms' orbitals, made orthogonal by Löwdin's method, and our own script averages over energy, so counts and shares are approximate.", "A shell's centre is the mean energy of the middle 80% of its filled states, over all its element's atoms, and its marks are the means around their 10% and 90% points. Its count includes its share of the bonds, so a formally empty shell has one too.", "What a shell has below the lowest energy that is counted, as in the 2s bands of N, O and F, is left out, so its count can be short.", "Energies are from the valence-band top, and states are counted down to −12 eV, or −17 for Rb 4p. A shell may have gaps between its marks, so its centre is a mean and needn't be a level. Weight in a distant band can pull a mark far out, and the centre too.", "The shares of the highest filled and the lowest empty state are means over any states that are degenerate with them. Those within 0.3 eV can differ, since a flatter band nearby can outweigh that state.", "These states are calculated without spin–orbit coupling, which would split Au 5d and Rb 4p.", "The remaining notes are on the crystal's structure and ground state.", "In our tests on compounds of Rh, Ir, Pd, Pt or Au with oxygen or a halogen, the gap in r²SCAN+rVV10 was typically 30 to 50% narrower than HSE06's, which may itself be too wide.", "With spin–orbit coupling a gap in r²SCAN+rVV10 is usually too narrow, so it needn't be nearer the real one than the gap without."], "caution": "Some of these results are doubtful; see the notes after them.", "values": {"filled_shells": {"Rb 4p": {"electrons_per_atom": 6.0, "centre_eV": -11.31, "lower_mark_eV": -11.7, "upper_mark_eV": -10.9}, "Au 5d": {"electrons_per_atom": 9.8, "centre_eV": -3.19, "lower_mark_eV": -3.8, "upper_mark_eV": -2.7}, "O 2p": {"electrons_per_atom": 5.3, "centre_eV": -1.69, "lower_mark_eV": -4.5, "upper_mark_eV": -0.1}}, "shares_within_0.3_eV_of_the_valence_band_top_percent": {"O 2p": 71, "Au 5d": 24, "the rest": 6}, "shares_within_0.3_eV_of_the_conduction_band_bottom_percent": {"O 2p": 3, "Au 5d": 2, "the rest": 95}, "shares_of_the_highest_filled_state_percent": {"O 2p": 76, "Au 5d": 20, "the rest": 4}, "shares_of_the_lowest_empty_state_percent": {"Au 5d": 4, "O 2p": 1, "the rest": 95}}, "structure": {"cell": {"a": 7.267, "b": 14.175, "c": 5.615}, "sites": [["Rb", "2a", 0, 0, 0], ["Rb", "4g", 0.1113, 0.2642, 0], ["Rb", "4h", 0.1728, 0.6037, 0.5], ["Au", "2c", 0, 0.5, 0], ["Au", "4h", 0.1538, 0.8575, 0.5], ["O", "4g", 0.1773, 0.609, 0]], "relaxed_in": "r²SCAN+rVV10", "starting_structure": "a measured one from the Crystallography Open Database"}, "ground_state": {"method": "r²SCAN+rVV10", "program": "our DFT code", "energy_above_hull_meV_per_atom": 12, "magnetic_order": "none"}, "notes_on_the_results": {"notes": ["The highest energy at which Rb 4p holds most of the states is −10.77 eV, and the next band begins 5.85 eV above that.", "The rest of the states lies in shells that aren't named, such as most elements' outer s, or in no orbital, as between the atoms. At the conduction-band bottom it is so large that the named shells are a poor description. Most metals' empty p shells aren't projected on, so their neighbours' counts and shares take in part of that weight."]}, "run_times": {"this_property": ["Our DFT code, r²SCAN+rVV10 single point with density of states (20 atoms, 60 k-points, 320-point k-mesh for the density of states): 73 s on 16 vCPUs (AMD EPYC)."]}}